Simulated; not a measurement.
{"formula": "ScWIr6", "space_group": "P4/mmm", "property": "Mössbauer parameters", "of": {"nucleus": "193Ir"}, "method": {"name": "r²SCAN", "program": "dft", "known_error": "These runs use's own PAW data, which differ from the ground state's."}, "notes": ["Spin–orbit coupling is left out, which can move the gradients at and beside W and Ir. In our tests it moved some heavy elements' by next to nothing, and Bi's in Bi₂Se₃ by over half.", "Where the asymmetry is near 1, the signs and Vzz's axis say little."], "caution": "Some of these results are doubtful; see the notes after them.", "values": {"sites": {"Ir1": {"isomer_shift_mm_per_s": 0.52, "quadrupole_splitting_mm_per_s": 0.65, "Vzz_1e21_V_per_m2": 3.65, "asymmetry": 0.98}, "Ir2": {"isomer_shift_mm_per_s": 0.57, "quadrupole_splitting_mm_per_s": -0.74, "Vzz_1e21_V_per_m2": -4.79, "asymmetry": 0.01, "Vzz_axis": "at right angles to c"}}, "mean_isomer_shift_mm_per_s": 0.56}, "structure": {"cell": {"a": 5.503, "c": 3.885}, "sites": [["Sc", "1a", 0, 0, 0], ["W", "1c", 0.5, 0.5, 0], ["Ir", "2f", 0, 0.5, 0], ["Ir", "4k", 0.2569, 0.2569, 0.5]], "relaxed_in": "r²SCAN", "starting_structure": "a guess, made by putting other elements into another crystal's structure, and relaxing or resizing it with learned potentials"}, "ground_state": {"method": "r²SCAN", "program": "dft", "energy_above_hull_meV_per_atom": 0, "magnetic_order": "none"}, "notes_on_the_results": {"notes": ["The parameters are for atoms at rest. Velocities are for the γ ray of 73 keV. The splitting has the sign of eQVzz, for the ground level's tabulated quadrupole moment Q of +751 mb (Stone, IAEA, INDC(NDS)-0833, 2021). A site's number counts its element's sites in the structure's order.", "At Ir1 the asymmetry is so near 1 that the quadrupole splitting and Vzz have no sign.", "At Ir2, a coarser mesh of k-points changes the quadrupole splitting by 0.05 mm/s.", "By Löwdin's projections in the DFT code, Ir1's d orbitals hold 7.91 electrons, and dxy + dx²−y² − (dxz + dyz)/2 − dz² is −0.15, with z along the axis of Vzz; Ir2's d orbitals hold 7.90 electrons, and dxy + dx²−y² − (dxz + dyz)/2 − dz² is +0.04, with z along the axis of Vzz. These counts move charge from anions to cations, so they compare only between sites with like neighbours, and to about 0.03 electron. A positive imbalance makes Vzz more positive, but uneven p orbitals, which aren't counted, often outweigh it.", "The isomer shift is against Ir metal, from the density at the nucleus by a straight line that is fitted to the measured shifts of 7 sites. So few sites make the known error itself unsure, and five of them are complex ions, which we calculated in salts of our own choice."]}, "run_times": {"this_property": ["r²SCAN single point with electric field gradients (8 atoms, 3,328 k-points): 1.8 min on 4 vCPUs (Intel Xeon).", "r²SCAN single point with electric field gradients on a coarser k-mesh as a check (8 atoms, 1,568 k-points): 66 s on 4 vCPUs (Intel Xeon).", "r²SCAN single point (8 atoms, 784 k-points): 23 s on 4 vCPUs (AMD EPYC).", "Together these used 13 vCPU-minutes."]}}